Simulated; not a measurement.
{"formula": "CdS", "space_group": "P6_3mc", "property": "the electronic and static permittivities, Born charges and optical vibrations at Γ", "method": {"name": "the dielectric response, starting from the crystal as relaxed in r²SCAN0", "program": "our DFT code", "run_in": "r²SCAN0", "by_quantity": ["birefringence: r²SCAN0, of the electrons alone, at long wavelengths; in size", "refractive index: r²SCAN0, of the electrons alone, at long wavelengths"], "in_general": "Perturbation theory gives the electronic permittivity and, except in most magnets, the Born charges. Where it can't take the ground state's functional, another stands in. Harmonic vibrations give the ions' part. Against measurements, r²SCAN's electronic permittivity was typically 5% off (HSE06's 2%), at worst 31% high or 66% low, and the top frequency 3%. Across 120 crystals, r²SCAN's static permittivity was typically 4% off below 20, and 21% above. Our DFT code gives the electrons' response and force constants. A repeat uses VASP. Our own scripts take slopes where runs give only forces or Berry phases, impose symmetry and sum rules, find the modes, and apply Gonze and Lee's formulas.", "caveats": ["Our DFT code calculated the response to a field and the vibrations at Γ by perturbation theory in r²SCAN0, for the relaxed crystal. The field's k-mesh was a little too coarse. So the response is corrected by two thirds of the change that r²SCAN shows from that mesh to a converged one, since HSE06's electronic permittivity changed by about that share in our tests."]}, "structure": {"cell": {"a": 4.151, "c": 6.736}, "sites": [["Cd", "2b", "1/3", "2/3", 0], ["S", "2b", "1/3", "2/3", 0.3772]], "relaxed_in": "r²SCAN0", "starting_structure": "a measured one from the Crystallography Open Database"}, "values": {"electronic_permittivity": 4.86, "static_permittivity": 8.2, "refractive_index": 2.204, "birefringence": 0.011, "lowest_optical_vibration_at_Γ_in_cm⁻¹": 45, "highest_vibration_at_Γ_without_the_longitudinal_shift_in_cm⁻¹": 305, "highest_vibration_at_Γ_with_the_longitudinal_shift_in_cm⁻¹": 306}, "notes_on_the_results": {"notes": ["Our DFT code calculated the response to a field and the vibrations at Γ by perturbation theory in r²SCAN0, for the relaxed crystal. The field's k-mesh was a little too coarse. So the response is corrected by two thirds of the change that r²SCAN shows from that mesh to a converged one, since HSE06's electronic permittivity changed by about that share in our tests. Uncorrected, its mean is 4.77.", "Electronic permittivity ε∞, with the ions held: 4.84 in the plane of a and b and 4.89 along c, with a mean of 4.86. Well below the gap and above the vibrations, the mean gives a refractive index of 2.204, and the birefringence is 0.011, with the higher index for a field along c.", "Born charges in e, as means over directions: Cd +2.17, S −2.17. For a shift and a field along c they are +2.22 and −2.22.", "Static permittivity, with the ions free and the cell held: 8.05 in the plane of a and b and 8.56 along c, with a mean of 8.22. Of the 3.37 that the ions add to the mean, 2.14 comes from the vibration at 237 cm⁻¹ (kinetic energy 78% S and 22% Cd) and 1.22 from that at 229 cm⁻¹ (78% S and 22% Cd). The polar vibrations' mean frequency, weighted by what each adds and taken over inverse squares, is 234 cm⁻¹.", "Optical vibrations at Γ, without the longitudinal shift, in cm⁻¹: 45 (×2), 138, 229*, 237* (×2), 251 (×2), 305. Those marked * are infrared-active. The lowest one's kinetic energy is 83% Cd and 17% S, and the highest one's 98% S. With the field that a long polar wave brings, the highest frequency in any direction is 306 cm⁻¹, and that vibration's kinetic energy is 78% S and 22% Cd."]}, "run_times": {"this_calculation": ["Our DFT code, r²SCAN0 DFPT Γ-point phonons with their ground state (4 atoms, 196 k-points): 2.5 min on 16 vCPUs (Intel Xeon).", "Our DFT code, r²SCAN0 single point (4 atoms, 75 k-points): 7 s on 16 vCPUs (Intel Xeon).", "Our DFT code, r²SCAN0 DFPT permittivity and Born charges with their ground state (4 atoms, 75 k-points): 42 s on 16 vCPUs (Intel Xeon).", "Our DFT code, r²SCAN DFPT permittivity and Born charges with their ground state, 2 runs (4 atoms): 17 s (75 k-points) and 2.2 min (196 k-points, 600-point k-mesh for the field's response in a reduced basis) on 4 vCPUs.", "Together these used 62 vCPU-minutes."]}}